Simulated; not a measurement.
{"formula": "KH3PO3F", "space_group": "P2_1/c", "property": "effective masses", "method": {"name": "r²SCAN without spin–orbit coupling or phonons, as the bare bands' conductivity masses, averaged over each edge's carriers at 300 K", "program": "The DFT code and BoltzTraP2 26.3.1", "known_error": "We have no test on bands as narrow as its holes', whose masses depend strongly on the functional, and whose real carriers often hop as small polarons, while in our tests the electrons' masses of 12 semiconductors were 8% off HSE06's."}, "notes": ["A carrier's mass is the harmonic mean over directions.", "The distance to the next band is the least at one k-point, among the states within 0.1 eV of the edge.", "A density-of-states mass gives the effective density of states at 300 K, and can lie under the conductivity mass where a band isn't parabolic.", "Coordinates of k are in the reciprocal axes of the conventional cell.", "The remaining notes are on the crystal's structure and ground state.", "The gap in r²SCAN is typically 20 to 30% too narrow, by our tests."], "values": {"electron_mass_mₑ": 2.2, "electron_masses_by_direction_mₑ": {"at 18° from the normal to the ab plane": 1.0, "along b": 4.9, "at 18° from a": 5.3}, "electron_density_of_states_mass_mₑ": 4.2, "effective_density_of_conduction_states_at_300_K_per_cm3": 2.2e+20, "conduction_bottom_at": "near k = (0.12, 0, −0.11)", "distance_to_the_next_conduction_band_eV": 0.0, "hole_mass_mₑ": 18, "hole_masses_by_direction_mₑ": {"at 9° from c": 14, "along b": 20, "at 9° from the normal to the bc plane": 24}, "hole_density_of_states_mass_mₑ": 12, "effective_density_of_valence_states_at_300_K_per_cm3": 1.1e+21, "valence_top_at": "near k = (0.12, 0, −0.11)", "distance_to_the_next_valence_band_eV": 0.0}, "structure": {"cell": {"a": 6.489, "b": 10.817, "c": 7.768, "beta": 125.33}, "sites": [["K", "4e", 0.059, 0.1833, 0.4492], ["H", "4e", 0.2781, 0.0343, 0.8741], ["H", "4e", 0.2844, 0.5586, 0.7334], ["H", "4e", 0.418, 0.7197, 0.0548], ["P", "4e", 0.3968, 0.0425, 0.2062], ["O", "4e", 0.2241, 0.0713, 0.9623], ["O", "4e", 0.337, 0.5095, 0.2177], ["O", "4e", 0.3709, 0.1526, 0.3142], ["F", "4e", 0.255, 0.7303, 0.4569]], "relaxed_in": "r²SCAN", "starting_structure": "a measured one from the Crystallography Open Database"}, "ground_state": {"method": "r²SCAN", "program": "dft", "energy_above_hull_meV_per_atom": 14, "magnetic_order": "none"}, "run_times": {"this_property": ["r²SCAN single point with band energies, 6 runs (36 atoms, 24 k-points): from 11 s (bands at 44 k-points) to 34 s (bands at 320 k-points) on 16 vCPUs (AMD EPYC), summing to 2.5 min.", "r²SCAN single point with band energies (36 atoms, 24 k-points, bands at 1 k-point): 25 s on 4 vCPUs (AMD EPYC).", "BoltzTraP2, band interpolation and Boltzmann transport (36 atoms, 8 bands, 655 irreducible k-points): 24 s on 4 vCPUs (AMD EPYC).", "Together these used 44 vCPU-minutes."]}}